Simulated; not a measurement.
{"formula": "MgMnF4", "space_group": "P2_1/c", "property": "magnetic ground state among collinear orders", "method": {"name": "r²SCAN+U (U = 1.7 eV on Mn)", "program": "dft", "known_error": "On oxides and halides with a U in our tests, it told rightly whether a magnet has a net moment or is an antiferromagnet in 158 of 184, missed measured ordered moments by 0.3 μB on average, and gave an order to 10 of 11 that really have none. Its competing phases and elements may have used one too. Put on one zero, their energies agreed within 0.13 meV per atom in nine of ten, but about one magnetic run in fifty ended in another state."}, "notes": ["The moments are spins alone, and a site's is that within a sphere whose radius is about 0.4 of its atom's shortest bond.", "In our tests on five chlorides and bromides, the gap in r²SCAN with a U was up to 1.5 eV too narrow. We have tested no fluoride, whose gap may be several eV too narrow."], "caution": "Some of these results are doubtful; see the notes after them.", "structure": {"cell": {"a": 5.688, "b": 4.787, "c": 5.672, "beta": 111.6}, "sites": [["Mg", "2a", 0, 0, 0], ["Mn", "2d", 0.5, 0, 0.5], ["F", "4e", 0.1367, 0.2054, 0.3331], ["F", "4e", 0.3374, 0.6767, 0.6328]], "relaxed_in": "r²SCAN+U (U = 1.7 eV on Mn)", "starting_structure": "a calculated one from the Alexandria database"}, "values": {"magnetic_order": "antiferromagnetic", "kind_of_order_is_decided_in_this_method": true, "net_moment_μB_per_formula_unit": 0.0, "site_moments_μB": {"Mn": [4.23, -4.23]}, "list_of_orders": [{"order": "the ground state's order (spins opposed in all of the Mn–Mn pairs at 3.71 Å, none at 4.79 Å, none at 5.67 Å and all at 5.69 Å)", "energy_meV_per_magnetic_atom": -9.2}, {"order": "spins opposed in all of the Mn–Mn pairs at 3.71 Å, none at 4.79 Å, none at 5.67 Å and none at 5.69 Å", "energy_meV_per_magnetic_atom": -8.9}, {"order": "spins opposed in half of the Mn–Mn pairs at 3.71 Å, all at 4.79 Å, none at 5.67 Å and all at 5.69 Å", "energy_meV_per_magnetic_atom": -4.7}, {"order": "spins opposed in half of the Mn–Mn pairs at 3.71 Å, none at 4.79 Å, all at 5.67 Å and none at 5.69 Å", "energy_meV_per_magnetic_atom": -4.6}, {"order": "parallel spins", "energy_meV_per_magnetic_atom": 0}]}, "ground_state": {"method": "r²SCAN+U", "program": "dft", "energy_above_hull_meV_per_atom": 7}, "notes_on_the_results": {"notes": ["By their coarse meshes of k-points, the list's energies can be several meV off.", "Spins are opposed in all of the Mn–Mn pairs at 3.71 Å and in none at 4.79 Å. The spins form alternating (1 0 −2) layers, 2.8 Å apart.", "This is the lowest state found from ten collinear starts. The list's distances and energies, per Mn, are from rougher runs with fewer k-points, on the structure relaxed from parallel spins. With the full k-points, and relaxed only where that promised a gain, this state lies 9.2 meV per Mn below parallel spins. Relaxing this order promised next to no gain, so its structure is the one to which the parallel start relaxed. The list leaves out further states, from −4.6 up."]}}